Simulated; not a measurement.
{"formula": "BaTeO3", "space_group": "P2_1/m", "property": "point defect", "of": {"defect": "O vacancy", "site": ["O", "2e", 0.8453, 0.25, 0.8872]}, "method": {"name": "HSE06 supercell at one k-point, with the atoms held where r²SCAN left them after a search in PBEsol, and corrected for its size", "program": "VASP 6.6.1, with our DFT code for the band gap and the permittivities, and pydefect 0.10.1 for the correction", "known_error": "Seven anion vacancies' levels were 0.5 eV from measured ones on average."}, "notes": ["The remaining notes are on the crystal's structure and ground state.", "The gap in r²SCAN is typically 20 to 30% too narrow, by our tests."], "caution": "Some of these results are doubtful; see the notes after them.", "structure": {"cell": {"a": 4.638, "b": 5.937, "c": 7.102, "beta": 106.33}, "sites": [["Ba", "2e", 0.1608, 0.25, 0.3107], ["Te", "2e", 0.4292, 0.25, 0.8505], ["O", "2e", 0.8453, 0.25, 0.8872], ["O", "4f", 0.3223, 0.0123, 0.672]], "relaxed_in": "r²SCAN", "starting_structure": "a measured one from the Crystallography Open Database"}, "values": {"host_band_gap_eV": 3.9, "stable_charges": [2, 0, -1], "transition_levels": [{"charges": "+2/0", "above_valence_band_eV": 2.04, "below_conduction_band_eV": 1.85}, {"charges": "0/-1", "above_valence_band_eV": 3.64, "below_conduction_band_eV": 0.26}]}, "ground_state": {"method": "r²SCAN", "program": "our DFT code", "energy_above_hull_meV_per_atom": 0, "magnetic_order": "none"}, "repeats": [{"of": "the study of a defect in HSE06", "report": ["Our DFT code repeated one HSE06 run for each charge that counts, on the structure that was picked from VASP's runs, with its own PAW files. Counting from the valence-band top, it has (+2/0) at 2.02 eV (2.04 eV); (0/−1) at 3.62 eV (3.64 eV). VASP's values are in brackets. The gap, the step from the supercell's k-point to the true valence-band top and the permittivity weren't repeated. Our DFT code's orbitals weren't examined, so VASP's runs decide which states count."], "run_times": {"this_calculation": ["Our DFT code, HSE06 single point, 6 runs (1 k-point): from 53 s (59 atoms) to 2.0 min (59 atoms, spin-polarised, charged cell) on 16 vCPUs (AMD EPYC), summing to 7.7 min.", "pydefect, finite-size charge corrections, 4 runs: 2 to 3 s each on 4 vCPUs (AMD EPYC), summing to 10 s.", "Our DFT code, r²SCAN single point with band energies (10 atoms, 108 k-points, bands at 26 k-points): 16 s on 4 vCPUs (AMD EPYC).", "Together these used 2.1 vCPU-hours."]}}], "notes_on_the_results": {"notes": ["Charges from +2 to −2 were calculated, in a supercell of 60 atoms whose images lie 11.2 Å apart. There, at one mean-value k-point, away from Γ, VASP relaxed ten defect structures with PBEsol, and then, with r²SCAN, the best at each charge that the defect held. A relaxation stops, often at its first step in the second functional, once it is predicted to gain under 4 meV more in the first or 8 meV in the second, and that gain is counted. One that runs out of steps may have up to 50 meV left. The size correction (after Kumagai and Oba) uses a static permittivity of 8.9 to 19.6 by axis. Of two sites it is on the one that is lowest at a charge of +2, by 0.39 eV in PBEsol. Its other charges were started only there, and on another site its levels may differ.", "VASP then ran HSE06 on five of the defect's structures and on the perfect cell, with the atoms held. Those are the states that were stable in r²SCAN or might become so, and the hybrid hasn't tested any other charge. The valence-band top is the perfect cell's highest level, moved by r²SCAN's step from its k-point to the true top, and the gap of 3.9 eV is HSE06's by our DFT code. These values leave out spin–orbit coupling, which hardly changes the ground state's gap.", "As the Fermi level rises through the gap, the defect's charge goes from +2 to 0, then −1. (+2/0) lies 2.04 eV above the valence-band top and 1.85 eV below the conduction-band bottom. It takes more than one electron at once (negative U), and there the charge +1 lies 0.27 eV higher. (0/−1) lies 3.64 eV above the valence-band top and 0.26 eV below the conduction-band bottom.", "Counting from the valence-band top, the study from r²SCAN's energies, in the same gap, has (+2/0) at 1.95 eV; (0/−1) at 3.45 eV.", "At a charge of +2, its nearest Te (at first 1.87 Å away) moves about 0.7 Å outwards. At a charge of 0, its nearest Te (at first 1.87 Å away) moves about 0.45 Å inwards. At a charge of −1, with one unpaired electron and 47% of the atoms' spin on one Te and two O, its nearest Te (at first 1.87 Å away) moves about 0.45 Å inwards.", "In the study in r²SCAN, the last electron at a charge of −1 is bound hardly more deeply, if at all, than one that traps itself in the perfect crystal, which gains perhaps 0.51 eV with its self-interaction avoided. So it may belong or pass to the host, and that charge may not be stable. HSE06 often makes so wide a gap too narrow, by a few tenths of an eV or, in the widest, by over 2 eV, so levels may lie further from one edge or both than is given, and one just inside the true gap may be missed."]}, "run_times": {"this_property": ["Our DFT code, r²SCAN single point (10 atoms, 48 k-points): 10 s on 4 vCPUs (Intel Xeon 6975P-C).", "Our DFT code, HSE06 single point with band energies (10 atoms, 36 k-points, bands at 4 k-points): 57 s on 16 vCPUs (AMD EPYC).", "Our DFT code, r²SCAN single point with band energies (10 atoms, 108 k-points, bands at 4 k-points): 12 s on 4 vCPUs (AMD EPYC).", "Our DFT code, r²SCAN DFPT Γ-point phonons, permittivity and Born charges with their ground state (10 atoms, 48 k-points, further k-points of its own for the field's response): 4.5 min on 4 vCPUs (AMD EPYC 7R43).", "Our DFT code, r²SCAN DFPT Γ-point phonons with their ground state (10 atoms, 200 k-points): 18 s on 16 vCPUs (AMD EPYC 9R45).", "pydefect, finite-size charge corrections, 17 runs: 2 s each on 4 vCPUs, summing to 34 s.", "Its runs, timed or not, include those on the perfect crystal, and the semilocal search for the defect's structures."]}}